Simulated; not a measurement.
{"formula": "LuPd3", "space_group": "Pm-3m", "property": "a structure, formation energy and energy above competing phases from up to four learned potentials", "method": {"name": "a look by learned potentials, starting from the crystal as relaxed in r²SCAN", "program": "UPET 0.3.1; MACE 0.3.16; ASE 3.30", "run_in": "the learned potential PET-MAD", "as_run": ["Learned potentials relaxed the crystal again, with its symmetry kept, so the structure and all values here come from their relaxations and not from DFT's. They give no moments and no gap. This is PET-MAD's structure."], "in_general": "Up to four learned potentials, and not DFT, relax the crystal, its elements and its likeliest competing phases: PET-MAD 1.6 and PET-OMATPES, which learned r²SCAN, and PET-OMat and MACE-MPA-0, which learned PBE. The first that suits it gives the values. None has dispersion or tells magnetic orders apart. For nine in ten dense, nonmagnetic crystals, volume was within 1% of r²SCAN's, and energy above competing phases within 25 meV per atom. ASE relaxes each structure, and our own scripts compare their energies. A gas is taken as a solid, with a fixed correction to r²SCAN's gas in the potentials that learned that functional."}, "notes": ["potential | learned from | space group | volume (Å³ per atom) | formation energy (eV per atom) | height above the lowest mixture (meV per atom)", "Fixed settings of the potentials' relaxations of a crystal and its competing phases, unless a run says otherwise: BFGS moves the atoms and the cell together, in steps of up to 0.15 Å, until the forces are under 0.003 eV/Å or ten energies in a row lie within 0.04 meV per atom. It stops after 300 steps, or fewer in a cell of over 20 atoms, and has then settled only if its energy moved by under 2 meV per atom in the last fifth of those steps."], "structure": {"cell": {"a": 4.049}, "sites": [["Lu", "1a", 0, 0, 0], ["Pd", "3c", 0, 0.5, 0.5]], "relaxed_in": "r²SCAN", "starting_structure": "a measured one from the Crystallography Open Database"}, "values": {"volume_in_a_learned_potential_at_its_own_relaxed_structure_in_Å³_per_atom": 16.63, "formation_energy_in_a_learned_potential_at_its_own_relaxed_structures_in_eV_per_atom": -0.955, "energy_above_competing_phases_in_a_learned_potential_at_its_own_relaxed_structures_in_meV_per_atom": -171}, "notes_on_the_results": {"notes": ["Learned potentials relaxed the crystal again, with its symmetry kept, so the structure and all values here come from their relaxations and not from DFT's. They give no moments and no gap. This is PET-MAD's structure.", "Relaxed LuPd₃: space group Pm-3m, 4 atoms in the primitive cell, 16.63 Å³ per atom, 12.34 g/cm³", "{\"group\": \"Pm-3m\", \"cell\": {\"a\": 4.052}, \"sites\": [[\"Lu\", \"1a\", 0, 0, 0], [\"Pd\", \"3c\", 0, 0.5, 0.5]]}", "Neighbours: Lu has 12 Pd at 2.87 Å [cuboctahedron]. Pd has 4 Lu at 2.87 Å and 8 Pd at 2.87 Å [cuboctahedron].", "PET-MAD | r²SCAN | Pm-3m | 16.63 | −0.955 | −171", "PET-OMATPES | r²SCAN | Pm-3m | 16.53 | −0.960 | −159", "PET-OMat | PBE | Pm-3m | 16.93 | −0.928 | −155", "MACE-MPA-0 | PBE | Pm-3m | 17.35 | −0.938 | −163", "Each potential's energies are on its own scale. It relaxed the elements too, and the listed phases that were likeliest to compete: 3 compounds of other formulas. In PET-MAD the energy above these competing phases is −171 meV per atom, which is the height above the mixture.", "In each potential, the lowest mixture is 60% LuPd₅ (from Alexandria, space group Cmmm) and 40% Lu₃Pd₅ (from OQMD, space group Cmcm), by atoms.", "Relaxing the crystal took 2 steps in PET-MAD, 2 steps in PET-OMATPES (from PET-MAD's result), 3 steps in PET-OMat and 3 steps in MACE-MPA-0."]}, "run_times": {"this_calculation": ["The learned potentials MACE-MPA-0, PET-MAD, PET-OMat and PET-OMATPES, relaxation in each, 8 runs: from 10 s (4 atoms) to 32 s (2 atoms) on 4 vCPUs (AMD EPYC), summing to 3.0 min."]}}